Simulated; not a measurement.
{"formula": "Cu2S", "space_group": "Pnma", "property": "electric field gradients and quadrupole couplings", "method": {"name": "r²SCAN", "program": "dft", "known_error": "In our tests on 74 crystals, 83 quadrupole couplings of various elements lay typically 10% from the measured ones, and within 25% four times in five, though small ones can be far off."}, "notes": ["The gradients are for atoms at rest. Vzz is the tensor's principal value of largest size. A coupling is the size of eQVzz/h, for the isotope's tabulated quadrupole moment Q (Stone, IAEA, INDC(NDS)-0833, 2021). A site's number counts its element's sites in the structure's order.", "The remaining notes are on the crystal's structure and ground state.", "r²SCAN puts Cu's and Ag's filled d levels too high, so such a compound's gap is typically 0.6 to 1.1 eV too narrow, and can close."], "caution": "Some of these results are doubtful; see the notes after them.", "structure": {"cell": {"a": 7.032, "b": 3.992, "c": 6.472}, "sites": [["Cu", "4c", 0.0327, 0.25, 0.137], ["Cu", "4c", 0.2146, 0.25, 0.7759], ["S", "4c", 0.2221, 0.25, 0.42]], "relaxed_in": "r²SCAN", "starting_structure": "a calculated one from the Open Quantum Materials Database"}, "values": {"sites": {"Cu1": {"Vzz_1e21_V_per_m2": -4.51, "asymmetry": 0.87, "Vzz_axis": "at 24° to its shortest bond (to S)", "isotope": "63Cu", "quadrupole_coupling_size_MHz": 24.0, "highest_NQR_line_MHz": 13.4}, "Cu2": {"Vzz_1e21_V_per_m2": 8.71, "asymmetry": 0.01, "Vzz_axis": "at 83° to its shortest bond (to S)", "isotope": "63Cu", "quadrupole_coupling_size_MHz": 46.3, "highest_NQR_line_MHz": 23.2}, "S": {"Vzz_1e21_V_per_m2": 2.61, "asymmetry": 0.91, "isotope": "33S", "quadrupole_coupling_size_MHz": 4.37, "highest_NQR_line_MHz": 2.47}}}, "ground_state": {"method": "r²SCAN", "program": "dft", "energy_above_hull_meV_per_atom": 31, "magnetic_order": "none"}, "notes_on_the_results": {"notes": ["By Löwdin's projections, Cu1's d orbitals hold 9.80 electrons, and dxy + dx²−y² − (dxz + dyz)/2 − dz² is +0.09, with z along the axis of Vzz; Cu2's d orbitals hold 9.79 electrons, and dxy + dx²−y² − (dxz + dyz)/2 − dz² is −0.01, with z along the axis of Vzz. These counts move charge from anions to cations, so they compare only between sites with like neighbours, and to about 0.03 electron. A positive imbalance makes Vzz more positive, but uneven p orbitals, which aren't counted, often outweigh it.", "Where the asymmetry is near 1, Vzz's sign and axis say little.", "The remaining notes are on the crystal's structure and ground state.", "Another structure of this formula, one from the Materials Project in space group P2_1/c, lies 12 meV per atom below the crystal.", "Another structure of this formula, one from the Materials Project in space group P4_32_12, lies 6 meV per atom below the crystal."]}, "run_times": {"this_property": ["r²SCAN single point with electric field gradients (12 atoms, 224 k-points): 22 s on 4 vCPUs (Intel Xeon).", "r²SCAN single point (12 atoms, 224 k-points): 31 s on 4 vCPUs (Intel Xeon).", "Together these used 3.5 vCPU-minutes."]}}